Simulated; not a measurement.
{"formula": "BaY6Si3B6O24F2", "space_group": "P3m1", "property": "band gap", "method": {"name": "HSE06, without phonons or spin–orbit coupling, but for the values that name the coupling", "program": "dft"}, "values": {"band_gap_eV": 7.06, "gap_type": "indirect, but nearly direct", "valence_top_at": "A", "conduction_bottom_at": "Γ", "least_direct_gap_eV": 7.09, "least_direct_gap_at": "Γ", "band_gap_with_spin_orbit_eV": 7.06}, "structure": {"cell": {"a": 10.644, "c": 4.687}, "sites": [["Ba", "1a", 0, 0, -0.0074], ["Y", "3d", 0.2151, 0.7849, 0.0511], ["Y", "3d", 0.7842, 0.2158, 0.0038], ["Si", "3d", 0.4927, 0.5073, 0.6022], ["B", "6e", 0.2505, 0.0002, 0.5223], ["O", "3d", 0.1105, 0.8895, 0.4007], ["O", "3d", 0.4262, 0.5738, 0.8221], ["O", "3d", 0.5694, 0.4306, 0.7713], ["O", "3d", 0.856, 0.144, 0.4076], ["O", "6e", 0.002, 0.263, 0.8243], ["O", "6e", 0.0261, 0.3922, 0.3806], ["F", "1b", "1/3", "2/3", 0.2585], ["F", "1c", "2/3", "1/3", 0.2064]], "relaxed_in": "r²SCAN", "starting_structure": "a calculated one from the Materials Project"}, "ground_state": {"method": "r²SCAN", "program": "dft", "energy_above_hull_meV_per_atom": 0, "band_gap_eV": 5.92, "magnetic_order": "none"}, "notes_on_the_results": {"notes": ["Spin–orbit coupling doesn't change the gap in r²SCAN on this structure, and so is taken not to change HSE06's."], "on_the_method": {"known_error": "In our tests on 19 crystals other than halides to which it gave over 6 eV, HSE06 missed the measured gap, mostly an edge of absorption, by 0.65 eV on average, and was usually too narrow."}}, "run_times": {"this_property": ["HSE06 single point with band energies (42 atoms, 16 k-points, bands at 1 k-point): 55 s on 16 vCPUs (AMD EPYC).", "r²SCAN+SOC single point with band energies (42 atoms, 36 k-points, with a search for the band edges over many further k-points): 2.3 min on 16 vCPUs (AMD EPYC).", "Together these used 52 vCPU-minutes.", "Of these, the runs added for a study of the band edges with spin–orbit coupling (methods run: r²SCAN+SOC) used 37 vCPU-minutes.", "A calculation may also rest on runs that weren't added for it."]}}